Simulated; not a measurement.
{"formula": "CaRh2IrGa4", "space_group": "R-3m", "property": "electric field gradients and quadrupole couplings", "method": {"name": "r²SCAN", "program": "dft", "known_error": "These runs use's own PAW data, which differ from the ground state's."}, "notes": ["The gradients are for atoms at rest. Vzz is the tensor's principal value of largest size. A coupling is the size of eQVzz/h, for the isotope's tabulated quadrupole moment Q (Stone, IAEA, INDC(NDS)-0833, 2021). A site's number counts its element's sites in the structure's order.", "Spin–orbit coupling is left out, which can move the gradients at and beside Ir. In our tests it moved some heavy elements' by next to nothing, and Bi's in Bi₂Se₃ by over half."], "caution": "Some of these results are doubtful; see the notes after them.", "values": {"sites": {"Ca": {"Vzz_1e21_V_per_m2": 0.01}, "Rh": {"Vzz_1e21_V_per_m2": -1.11, "asymmetry": 0.0}, "Ir": {"Vzz_1e21_V_per_m2": -2.34, "asymmetry": 0.0, "Vzz_axis": "along c (towards a neighbouring Ga)", "isotope": "191Ir", "quadrupole_coupling_size_MHz": 46.2, "highest_NQR_line_MHz": 23.1}, "Ga1": {"Vzz_1e21_V_per_m2": 6.67, "asymmetry": 0.0, "isotope": "69Ga", "quadrupole_coupling_size_MHz": 27.6, "highest_NQR_line_MHz": 13.8}, "Ga2": {"Vzz_1e21_V_per_m2": 2.15, "asymmetry": 0.0, "isotope": "69Ga", "quadrupole_coupling_size_MHz": 8.88, "highest_NQR_line_MHz": 4.44}}}, "structure": {"cell": {"a": 4.187, "c": 26.733}, "sites": [["Ca", "3a", 0, 0, 0], ["Rh", "6c", 0, 0, 0.234], ["Ir", "3b", 0, 0, 0.5], ["Ga", "6c", 0, 0, 0.1321], ["Ga", "6c", 0, 0, 0.4037]], "relaxed_in": "r²SCAN", "starting_structure": "a calculated one from the Alexandria database"}, "ground_state": {"method": "r²SCAN", "program": "dft", "energy_above_hull_meV_per_atom": 97, "magnetic_order": "none"}, "notes_on_the_results": {"notes": ["At Ir, a coarser mesh of k-points changes the gradient by 8%.", "By Löwdin's projections in the DFT code, Ir's d orbitals hold 8.15 electrons, and dxy + dx²−y² − (dxz + dyz)/2 − dz² is +0.04, with z along the axis of Vzz. These counts move charge from anions to cations, so they compare only between sites with like neighbours, and to about 0.03 electron. A positive imbalance makes Vzz more positive, but uneven p orbitals, which aren't counted, often outweigh it.", "The gradient at Ir is less sure than the known error says.", "At Ca, Rh, Ga1 and Ga2, a coarser mesh of k-points may change the gradient by up to a quarter, or by 0.04 × 10²¹ V/m² where it is small.", "At Ca the asymmetry comes out as 0.00, and 43Ca's coupling and highest NQR line as 0.013 and 0.003 MHz. Only Vzz is given as a value, and it shows only that the gradient is near zero, since in a metal so small a one may be mostly the k-mesh's noise."]}, "run_times": {"this_property": ["r²SCAN single point with electric field gradients (8 atoms, 3,267 k-points): 81 s on 4 vCPUs (Intel Xeon).", "r²SCAN single point with electric field gradients on a coarser k-mesh as a check (8 atoms, 1,350 k-points): 30 s on 4 vCPUs (Intel Xeon).", "r²SCAN single point (8 atoms, 722 k-points): 39 s on 4 vCPUs (Intel Xeon).", "Together these used 10 vCPU-minutes."]}}